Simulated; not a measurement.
{"formula": "TlHg2TcCl8", "space_group": "P-1", "property": "relaxed structure and formation energy", "method": {"name": "r²SCAN+rVV10", "program": "our DFT code", "known_error": "On layered crystals in our tests, it missed measured formation enthalpies by 0.08 eV per atom and volumes by 1.9% on average. Its competing phases and elements may have used any of our builds. Put on one zero, their energies agreed within 0.13 meV per atom in nine of ten, but about one magnetic run in fifty ended in another state."}, "notes": ["The values with spin–orbit coupling rest on a further run, with no atom moved and the spins started along c. All the others leave it out. In our tests on six compounds, our DFT code and VASP differed by 0.01 eV per atom on average in the coupling's effect on the formation energy.", "The hull is built from a list of measured and predicted phases of these elements, in the same method. Most of those were relaxed by a learned potential and then loosely by DFT, which in a few left the potential's cell as it was.", "In our tests the cohesive energies of 22 transition metals missed by 0.4 eV per atom on average, and a compound carries its elements' errors in proportion.", "Without spin–orbit coupling, which lowers free atoms of Tl, Pb, Bi and Po, the cohesive energy is too high.", "The density takes Tc's mass number as 98.", "A label such as Cl1 counts that element's sites, in the structure's order.", "Our list of phases has no other structure of this formula, so none was compared.", "Technetium has no stable isotope, so this crystal is radioactive.", "Its gap is called direct or indirect in the zone of the magnetic cell, which is twice as large as the crystal's primitive cell and folds its bands.", "Without a U, the gap in r²SCAN+rVV10 of a compound with moments on an open d shell can be several times too narrow.", "r²SCAN+rVV10 can choose the wrong magnetic order, or give one to a crystal that really has none."], "caution": "Some of these results are doubtful; see the notes after them.", "values": {"formation_energy_eV_per_atom": -0.946, "energy_above_hull_meV_per_atom": 68, "cohesive_energy_eV_per_atom": 2.69, "band_gap_eV": 0.88, "gap_is_direct": false, "least_direct_gap_eV": 0.89, "density_g_per_cm3": 5.3, "volume_Å3_per_atom": 25.76, "magnetic_order": "antiferromagnetic", "kind_of_order_is_decided_in_this_method": true, "net_moment_μB_per_formula_unit": 0.0, "formation_energy_with_spin_orbit_eV_per_atom": -0.925, "band_gap_with_spin_orbit_eV": 0.88, "dimensions_of_bonding": 2, "is_polar": false, "nearest_neighbours_Å": {"Tc–Cl": 2.37, "Hg–Cl": 2.43, "Tl–Cl": 3.11}, "neighbours": {"Tl": "6 Cl (2 at 3.11, 2 at 3.17 and 2 at 3.21 Å) [2 more Cl at 3.79 Å]", "Hg": "6 Cl at 2.43 to 3.15 Å", "Tc": "6 Cl at 2.37 Å [TcCl₆ octahedron, angles 86 to 94°]", "Cl1 and Cl2": "1 Tc at 2.37 Å, 1 Hg at 2.80 to 2.83 Å and 1 Tl at 3.11 to 3.17 Å", "Cl3": "1 Tc at 2.37 Å and 2 Hg at 2.54 and 3.15 Å", "Cl4": "2 Hg at 2.43 and 3.07 Å and 1 Tl at 3.21 Å"}, "shortest_distances_of_other_pairs_Å": {"Tl–Hg": 3.76, "Hg–Tc": 3.85}, "lowest_mixture_of_other_formulas": [{"formula": "Tl2TcCl6", "space_group": "Fm-3m", "share_of_atoms": 0.375, "formation_energy_eV_per_atom": -1.236, "structure_is_from": "Alexandria"}, {"formula": "HgCl2", "space_group": "Pnma", "share_of_atoms": 0.25, "formation_energy_eV_per_atom": -0.845, "structure_is_from": "the Materials Project"}, {"formula": "TcCl4", "space_group": "Pbca", "share_of_atoms": 0.208, "formation_energy_eV_per_atom": -1.039, "structure_is_from": "the Materials Project"}, {"formula": "HgCl", "space_group": "I4/mmm", "share_of_atoms": 0.167, "formation_energy_eV_per_atom": -0.738, "structure_is_from": "the Materials Project"}], "energy_above_that_mixture_meV_per_atom": 68}, "structure": {"cell": {"a": 5.943, "b": 6.924, "c": 8.565, "alpha": 93.13, "beta": 85.59, "gamma": 118.39}, "sites": [["Tl", "1a", 0, 0, 0], ["Hg", "2i", 0.4504, 0.4841, 0.7571], ["Tc", "1b", 0, 0, 0.5], ["Cl", "2i", 0.0681, 0.79, 0.2925], ["Cl", "2i", -0.0191, 0.7427, 0.6795], ["Cl", "2i", 0.4426, 0.2215, 0.5362], ["Cl", "2i", 0.3939, 0.6991, 0.9762]], "relaxed_in": "r²SCAN+rVV10", "before_relaxation": {"source": "a calculated one from the Alexandria database", "space_group": "P-1", "cell": {"a": 6.399, "b": 7.226, "c": 8.828, "alpha": 102.78, "beta": 94.08, "gamma": 102.33}, "sites": [["Tl", "1a", 0, 0, 0], ["Hg", "2i", 0.3675, 0.4569, 0.769], ["Tc", "1b", 0, 0, 0.5], ["Cl", "2i", 0.0509, 0.7651, 0.2747], ["Cl", "2i", 0.1188, 0.8152, 0.6639], ["Cl", "2i", 0.3563, 0.1989, 0.5264], ["Cl", "2i", 0.4983, 0.7471, 0.9776]]}}, "notes_on_the_results": {"notes": ["DFT reaches this structure both by itself and after a learned potential has taken the relaxation's first steps. No distortion of lower symmetry was looked for, except any that an order of spins or orbitals brings, so the crystal may be unstable against one.", "The crystal's relaxation moved far from the starting structure.", "Through its 6 Cl, Tl shares edges with 4 Hg and 2 Tc. Through its 6 Cl, Hg shares edges with 2 Tl, 2 Hg and 2 Tc. Through its 6 Cl, Tc shares edges with 2 Tl and 4 Hg.", "The strongest bonds, judged by their lengths, form layers, and the shortest contact between those is Cl–Cl at 3.39 Å.", "The formation energy is relative to hcp Tl, solid Hg, hcp Tc and Cl₂ molecules."]}, "run_times": {"relaxation_and_ground_state": ["The learned potential PET-MAD, first guess at the structure, which DFT may not use (12 atoms): 17 s on 4 vCPUs (AMD EPYC).", "Our DFT code, r²SCAN+rVV10 single point, 20 runs (spin-polarised): from 8 s (12 atoms, 30 k-points) to 41 s (24 atoms, 32 k-points, light settings) on 16 vCPUs (Intel Xeon), summing to 5.5 min.", "Our DFT code, r²SCAN+rVV10 single point (12 atoms, 48 k-points, light settings): 14 s on 4 vCPUs (Intel Xeon).", "Our DFT code, r²SCAN+rVV10 relaxation, 8 runs (spin-polarised): from 16 s (12 atoms, 18 k-points, 7 steps) to 59 s (24 atoms, 72 k-points, 3 steps) on 16 vCPUs (Intel Xeon), summing to 5.0 min.", "Our DFT code, r²SCAN+rVV10 single point with band energies, 4 runs (24 atoms, spin-polarised): from 43 s (36 k-points, bands at 17 k-points) to 89 s (72 k-points, bands at 151 k-points) on 16 vCPUs (Intel Xeon), summing to 3.9 min.", "Our DFT code, r²SCAN+rVV10+SOC single point with band energies (24 atoms, 36 k-points, bands at 17 k-points): 99 s on 16 vCPUs (Intel Xeon).", "Together these used 4.3 vCPU-hours."]}}